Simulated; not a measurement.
{"formula": "BaCeCl6", "space_group": "C2/m", "property": "electric field gradients and quadrupole couplings", "method": {"name": "r²SCAN+rVV10", "program": "dft", "known_error": "In our tests on 74 crystals, 83 quadrupole couplings of various elements lay typically 10% from the measured ones, and within 25% four times in five, though small ones can be far off."}, "notes": ["The gradients are for atoms at rest. Vzz is the tensor's principal value of largest size. A coupling is the size of eQVzz/h, for the isotope's tabulated quadrupole moment Q (Stone, IAEA, INDC(NDS)-0833, 2021). A site's number counts its element's sites in the structure's order.", "Spin–orbit coupling is left out, which can move the gradients at and beside Ce. In our tests it moved some heavy elements' by next to nothing, and Bi's in Bi₂Se₃ by over half.", "The remaining notes are on the crystal's structure and ground state.", "The gap of a halide in r²SCAN+rVV10 is typically 25 to 35% too narrow, by our tests."], "caution": "The crystal's structure or ground state is in some doubt; see the notes after the results.", "values": {"sites": {"Ba": {"Vzz_1e21_V_per_m2": 7.78, "asymmetry": 0.05, "isotope": "137Ba", "quadrupole_coupling_size_MHz": 44.4, "highest_NQR_line_MHz": 22.2}, "Ce": {"Vzz_1e21_V_per_m2": -8.88, "asymmetry": 0.78}, "Cl1": {"Vzz_1e21_V_per_m2": -3.32, "asymmetry": 0.78, "Vzz_axis": "along b", "isotope": "35Cl", "quadrupole_coupling_size_MHz": 6.56, "highest_NQR_line_MHz": 3.6}, "Cl2": {"Vzz_1e21_V_per_m2": 4.81, "asymmetry": 0.69, "Vzz_axis": "at 16° to its shortest bond (to Ce)", "isotope": "35Cl", "quadrupole_coupling_size_MHz": 9.51, "highest_NQR_line_MHz": 5.11}}}, "structure": {"cell": {"a": 8.401, "b": 8.522, "c": 7.255, "beta": 110.8}, "sites": [["Ba", "2a", 0, 0, 0], ["Ce", "2d", 0, 0.5, 0.5], ["Cl", "4i", 0.1868, 0, 0.4754], ["Cl", "8j", 0.099, 0.2964, 0.7936]], "relaxed_in": "r²SCAN+rVV10", "starting_structure": "a calculated one from the Alexandria database"}, "ground_state": {"method": "r²SCAN+rVV10", "program": "dft", "energy_above_hull_meV_per_atom": 61, "magnetic_order": "none"}, "notes_on_the_results": {"notes": ["By Löwdin's projections, Cl1's p orbital along the axis of Vzz holds 1.83 electrons, and the two across it 1.75 each on average; Cl2's p orbital along the axis of Vzz holds 1.72 electrons, and the two across it 1.84 each on average. These counts move charge from anions to cations, so they compare only between sites with like neighbours, and to about 0.03 electron. In our tests an imbalance of under 0.2 electron followed the gradient poorly.", "The remaining notes are on the crystal's structure and ground state.", "The crystal's relaxation moved far from the starting structure."]}, "run_times": {"this_property": ["r²SCAN+rVV10 single point with electric field gradients (8 atoms, 175 k-points): 68 s on 4 vCPUs (Intel Xeon).", "r²SCAN+rVV10 single point (8 atoms, 175 k-points): 73 s on 4 vCPUs (Intel Xeon).", "Together these used 9.4 vCPU-minutes."]}}